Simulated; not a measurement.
{"formula": "PbSnTe2", "space_group": "R3m", "property": "orbital make-up of the electronic states", "method": {"name": "r²SCAN+rVV10, with Löwdin's projections of the states", "program": "our DFT code", "known_error": "In our tests on 61 crystals, our DFT code and VASP agreed within 0.05 eV on a centre and 1 point on a share nine times in ten, but another choice of orbitals often changes a share by 10 to 60% of itself, and typically moves a centre by 0.1 eV, or by 0.3 for an early metal's d and 0.7 for a metal's p."}, "notes": ["Our DFT code projects the states on free atoms' orbitals, made orthogonal by Löwdin's method, and our own script averages over energy, so counts and shares are approximate.", "A shell's centre is the mean energy of the middle 80% of its filled states, over all its element's atoms, and its marks are the means around their 10% and 90% points. Its count includes its share of the bonds, so a formally empty shell has one too.", "Energies are from the valence-band top, and states are counted down to −17 eV. A shell may have gaps between its marks, so its centre is a mean and needn't be a level. Weight in a distant band can pull a mark far out, and the centre too.", "The shares of the highest filled and the lowest empty state are means over any states that are degenerate with them. Those within 0.3 eV can differ, since a flatter band nearby can outweigh that state.", "The rest of the states lies in shells that aren't named, such as most elements' outer s, or in no orbital, as between the atoms.", "These states are calculated without spin–orbit coupling, which would split Pb 6p, Sn 5p and Te 5p, and could mix or swap the make-up of the band edges.", "The remaining notes are on the crystal's structure and ground state.", "Without spin–orbit coupling, the gap in r²SCAN+rVV10 of a compound of Pb, Bi or Po can be far wider than the real one, as it is in PbTe and Bi₂Te₃.", "With spin–orbit coupling a gap in r²SCAN+rVV10 is usually too narrow, so it needn't be nearer the real one than the gap without."], "caution": "The crystal's structure or ground state is in some doubt; see the notes after the results.", "structure": {"cell": {"a": 4.42, "c": 24.235}, "sites": [["Pb", "3a", 0, 0, 0], ["Sn", "3a", 0, 0, 0.172], ["Te", "3a", 0, 0, 0.5937], ["Te", "3a", 0, 0, 0.7713]], "relaxed_in": "r²SCAN+rVV10", "starting_structure": "a calculated one from the Alexandria database"}, "values": {"filled_shells": {"Pb 6s": {"electrons_per_atom": 1.9, "centre_eV": -8.25, "lower_mark_eV": -10.5, "upper_mark_eV": -3.3}, "Pb 6p": {"electrons_per_atom": 1.9, "centre_eV": null, "lower_mark_eV": null, "upper_mark_eV": -1.2}, "Sn 5s": {"electrons_per_atom": 1.9, "centre_eV": -6.23, "lower_mark_eV": -9.5, "upper_mark_eV": -0.9}, "Sn 5p": {"electrons_per_atom": 2.0, "centre_eV": null, "lower_mark_eV": null, "upper_mark_eV": -1.6}, "Te 5s": {"electrons_per_atom": 1.8, "centre_eV": -11.35, "lower_mark_eV": -12.3, "upper_mark_eV": -7.6}, "Te 5p": {"electrons_per_atom": 4.3, "centre_eV": -2.76, "lower_mark_eV": -6.0, "upper_mark_eV": -1.1}}, "shares_within_0.3_eV_of_the_valence_band_top_percent": {"Te 5p": 62, "Sn 5s": 21, "Pb 6p": 7, "Sn 5p": 4, "Pb 6s": 2, "Te 5s": 2, "the rest": 2}, "shares_within_0.3_eV_of_the_conduction_band_bottom_percent": {"Pb 6p": 47, "Sn 5p": 26, "Te 5p": 16, "Te 5s": 5, "Sn 5s": 1, "the rest": 5}, "shares_of_the_highest_filled_state_percent": {"Te 5p": 47, "Sn 5s": 20, "Pb 6s": 9, "Sn 5p": 8, "Te 5s": 8, "Pb 6p": 6, "the rest": 2}, "shares_of_the_lowest_empty_state_percent": {"Pb 6p": 49, "Sn 5p": 27, "Te 5p": 15, "Te 5s": 4, "Sn 5s": 1, "the rest": 4}}, "ground_state": {"method": "r²SCAN+rVV10", "program": "our DFT code", "energy_above_hull_meV_per_atom": 58, "magnetic_order": "none"}, "notes_on_the_results": {"notes": ["Part of Pb 6p lies far down, among the s bands, which pull its lower mark down to −10.0 eV, and can pull its centre too, which comes out at −3.46 eV, so neither is given as a value.", "Part of Sn 5p lies far down, among the s bands, which pull its lower mark down to −10.8 eV, and can pull its centre too, which comes out at −3.93 eV, so neither is given as a value.", "The remaining notes are on the crystal's structure and ground state.", "Another structure of this formula, one from the Materials Project in space group R-3m, lies 53 meV per atom below the crystal."]}, "run_times": {"this_property": ["Our DFT code, r²SCAN+rVV10 single point with density of states (4 atoms, 8×8×8 k-mesh, 15×15×15 k-mesh for the density of states): 17 s on 16 vCPUs (AMD EPYC)."]}}